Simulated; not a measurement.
{"material": "amorphous Ga₀.₈Sr₀.₂O₁.₄ on GaN", "family": "amorphous insulators on GaN and silicon carbide", "design": {"channel": "GaN", "host": "Ga", "guest": "Sr", "share": 0.2, "nitrogen": 0}, "what": "one cell of amorphous Ga₀.₈Sr₀.₂O₁.₄", "formula": "Ga40Sr10O70", "method": "Quenched from the melt with the learned potential PET-MAD, which also gave the vibrations, and relaxed with its cell in r²SCAN (our DFT code). The gap with vibrations is from one snapshot, so its difference from the gap at rest is noisy. A gap is at Γ. It passes over one filled level for every 20 anions, and up to as many empty ones that are spread over fewer than ten atoms. The optical permittivity is from r²SCAN in VASP.", "check_against_measurements": {"summary": "Barriers for holes were compared with 18 photoemission values from three groups, mostly of simple oxides on GaN. A change of insulator within one group's values was 0.63 eV off, against 1.03 eV for predicting no change, but among the metal oxides alone it was hardly better than predicting no change. Barriers for electrons failed the same check (1.6 eV off, no better than no change), and oxynitrides, the interface's own dipole and the other properties are unchecked.", "properties": {"barrier for holes": {"bar": "missed, with an error in a change of 0.63 eV, where 0.5 was allowed and predicting no change gives 1.03", "least_change_taken_as_resolved": "0.65 eV"}}, "failed": {"barrier for electrons": "an error in a change of 1.63 eV, against a bar of 0.50 and 1.60 for predicting no change"}}, "known_limit": "Against 12 measured cases on GaN and SiC, ten of this method's conduction edges were within about 0.8 eV, as often high as low. MgO's was about 3 eV too low, and that of an oxide of Al and Ti 1.5 eV too high. So a change in the barrier for electrons between insulators was no better than predicting none.", "caveats": ["By our own rule, a cell is partly crystallised if its cations' strongest Bragg peak is over half a perfect crystal's. Glassy ones have 0.15 to 0.4 of it, and some lie between.", "The hybrid's gaps of these glasses can miss those of real films by about 2 eV either way. Silica's is 9.9 eV against a measured 8.9 (Afanas'ev and Stesmans, 2000), and MgO's barriers on GaN are 2.3 eV for holes and 0.1 for electrons, against a measured 1.2 and 2.8 (Supardan and colleagues, 2019)."], "quench_ps": 13.8, "partly_crystallised": false, "density_g_cm3": 4.726, "optical_permittivity_zz": 3.198, "gap_ev": {"r2scan": 2.969, "hse06": 4.095, "dielectric_dependent_pbe0": 5.447, "dielectric_dependent_pbe0_with_vibrations": 5.106}, "cations": {"Ga": {"anions_around": 4.325, "median_bond_angstrom": 1.876}, "Sr": {"anions_around": 6.2, "median_bond_angstrom": 2.539}}, "largest_force_left_ev_angstrom": 0.03, "structure_from_learned_potential": {"lattice_angstrom": [[12.053, 0.0, 0.0], [0.0, 12.053, 0.0], [0.0, 0.0, 12.053]], "sites_fractional": [["O", 0.8021, 0.4142, 0.148], ["O", 0.4723, 0.0111, 0.7414], ["Sr", 0.3782, 0.4921, 0.3764], ["O", 0.8183, 0.1131, 0.7144], ["O", 0.886, 0.6312, 0.8033], ["Ga", 0.4999, 0.6863, 0.5348], ["Ga", 0.0225, 0.9291, 0.6922], ["O", 0.5948, 0.0177, 0.1958], ["O", 0.9075, 0.3118, 0.7467], ["Sr", 0.0628, 0.2067, 0.4634], ["O", 0.8847, 0.2533, 0.9742], ["O", 0.6425, 0.3955, 0.9345], ["Ga", 0.3443, 0.5465, 0.6693], ["O", 0.3325, 0.4516, 0.06], ["Ga", 0.0231, 0.2118, 0.737], ["O", 0.4068, 0.8571, 0.1764], ["Ga", 0.7569, 0.2868, 0.3942], ["O", 0.5781, 0.8401, 0.9897], ["O", 0.493, 0.7741, 0.657], ["Ga", 0.8953, 0.1112, 0.0207], ["Ga", 0.135, 0.4745, 0.3326], ["Sr", 0.7423, 0.7474, 0.6887], ["Ga", 0.787, 0.9912, 0.8059], ["Ga", 0.4316, 0.9047, 0.6345], ["Ga", 0.4561, 0.752, 0.2862], ["O", 0.4042, 0.7485, 0.4286], ["O", 0.8391, 0.0861, 0.1617], ["O", 0.0143, 0.841, 0.3254], ["Ga", 0.873, 0.6128, 0.9552], ["O", 0.2454, 0.3738, 0.2675], ["Sr", 0.9877, 0.8711, 0.9614], ["O", 0.6441, 0.6398, 0.8261], ["O", 0.7403, 0.437, 0.7188], ["Ga", 0.6842, 0.4713, 0.2338], ["O", 0.2077, 0.6044, 0.3247], ["Ga", 0.6956, 0.7089, 0.3778], ["Sr", 0.9086, 0.6881, 0.2221], ["O", 0.7965, 0.25, 0.5387], ["O", 0.5992, 0.794, 0.2938], ["O", 0.2571, 0.1669, 0.4955], ["Ga", 0.5366, 0.1082, 0.6384], ["Ga", 0.6295, 0.6972, 0.9667], ["Ga", 0.3689, 0.701, 0.9042], ["Ga", 0.6902, 0.131, 0.1774], ["O", 0.2509, 0.2144, 0.0391], ["Ga", 0.9404, 0.3774, 0.2077], ["O", 0.6217, 0.2241, 0.7172], ["O", 0.9039, 0.2762, 0.3239], ["O", 0.3095, 0.6001, 0.8098], ["O", 0.2827, 0.4028, 0.6625], ["Ga", 0.261, 0.9384, 0.7971], ["O", 0.3798, 0.8474, 0.8541], ["Ga", 0.305, 0.3187, 0.1429], ["Ga", 0.2732, 0.8257, 0.1129], ["Ga", 0.9299, 0.8818, 0.4462], ["O", 0.1533, 0.9, 0.1456], ["O", 0.475, 0.0235, 0.9856], ["O", 0.6718, 0.2368, 0.0732], ["O", 0.727, 0.147, 0.3303], ["O", 0.5613, 0.4462, 0.1386], ["Ga", 0.8945, 0.1141, 0.3017], ["Ga", 0.8896, 0.4758, 0.7582], ["O", 0.0043, 0.5077, 0.6643], ["Ga", 0.1303, 0.4512, 0.6038], ["O", 0.0014, 0.5063, 0.2634], ["O", 0.8742, 0.4559, 0.9292], ["O", 0.8927, 0.8869, 0.7616], ["O", 0.1228, 0.2839, 0.6449], ["O", 0.0917, 0.2478, 0.8721], ["O", 0.1232, 0.8704, 0.8018], ["Ga", 0.1476, 0.1349, 0.9588], ["O", 0.6537, 0.049, 0.5613], ["O", 0.2259, 0.941, 0.3899], ["O", 0.7426, 0.6014, 0.2838], ["Ga", 0.2755, 0.2554, 0.6159], ["Ga", 0.4979, 0.2976, 0.7662], ["O", 0.4381, 0.2384, 0.1227], ["O", 0.0444, 0.087, 0.2957], ["Ga", 0.5272, 0.9281, 0.8632], ["O", 0.888, 0.0382, 0.4527], ["O", 0.7955, 0.8207, 0.4145], ["O", 0.2621, 0.7136, 0.0175], ["O", 0.7568, 0.6664, 0.0388], ["Sr", 0.1901, 0.7472, 0.4658], ["Ga", 0.1137, 0.9531, 0.2848], ["Ga", 0.2932, 0.0212, 0.497], ["O", 0.6618, 0.908, 0.7908], ["Ga", 0.385, 0.1459, 0.9875], ["Ga", 0.6263, 0.4917, 0.8104], ["Ga", 0.7726, 0.3525, 0.0067], ["Ga", 0.009, 0.3621, 0.9533], ["O", 0.9874, 0.6784, 0.0332], ["O", 0.4413, 0.5496, 0.5563], ["O", 0.4523, 0.2632, 0.9098], ["Sr", 0.1432, 0.5544, 0.092], ["Ga", 0.7962, 0.0946, 0.5639], ["O", 0.2656, 0.0652, 0.8863], ["O", 0.2056, 0.5949, 0.6068], ["Ga", 0.5444, 0.3186, 0.0401], ["O", 0.2777, 0.9323, 0.6377], ["O", 0.4346, 0.6142, 0.232], ["O", 0.046, 0.3549, 0.1023], ["O", 0.4171, 0.2157, 0.662], ["O", 0.0199, 0.8465, 0.5635], ["Ga", 0.4479, 0.5438, 0.1014], ["Sr", 0.2745, 0.3937, 0.8725], ["O", 0.4476, 0.0072, 0.5161], ["O", 0.8197, 0.0023, 0.9517], ["O", 0.6563, 0.3863, 0.3555], ["Ga", 0.5246, 0.9307, 0.0998], ["O", 0.4848, 0.6353, 0.9857], ["O", 0.4865, 0.447, 0.7679], ["Ga", 0.7655, 0.2795, 0.6946], ["Sr", 0.0976, 0.6459, 0.7799], ["Sr", 0.6184, 0.9686, 0.3878], ["O", 0.1252, 0.3996, 0.4611], ["O", 0.0366, 0.0563, 0.0132], ["O", 0.0478, 0.0773, 0.6717], ["O", 0.1015, 0.4783, 0.9077], ["O", 0.6481, 0.673, 0.5145]]}, "structure_after_r2scan": {"lattice_angstrom": [[12.136, 0.067, -0.265], [0.067, 11.62, 0.308], [-0.265, 0.308, 11.936]], "sites_fractional": [["O", 0.8113, 0.4065, 0.1493], ["O", 0.477, 0.0381, 0.7393], ["Sr", 0.4939, 0.4416, 0.4409], ["O", 0.801, 0.1363, 0.7361], ["O", 0.8779, 0.6466, 0.7983], ["Ga", 0.4923, 0.6974, 0.5314], ["Ga", 0.0155, 0.9423, 0.6874], ["O", 0.5751, 0.0099, 0.2019], ["O", 0.906, 0.3328, 0.7452], ["Sr", 0.0397, 0.1904, 0.4702], ["O", 0.8789, 0.2396, 0.9721], ["O", 0.6427, 0.3936, 0.9204], ["Ga", 0.3385, 0.547, 0.6842], ["O", 0.3308, 0.4583, 0.0661], ["Ga", 0.0219, 0.2338, 0.7283], ["O", 0.4039, 0.8219, 0.1751], ["Ga", 0.7618, 0.2693, 0.3936], ["O", 0.5811, 0.8442, 0.0001], ["O", 0.5272, 0.799, 0.6368], ["Ga", 0.905, 0.0933, 0.0303], ["Ga", 0.1896, 0.4759, 0.3176], ["Sr", 0.7284, 0.7621, 0.6849], ["Ga", 0.7892, 0.9973, 0.8147], ["Ga", 0.4398, 0.9223, 0.6436], ["Ga", 0.4809, 0.7326, 0.2897], ["O", 0.4236, 0.7879, 0.4161], ["O", 0.8281, 0.0573, 0.1591], ["O", 0.9936, 0.8247, 0.3433], ["Ga", 0.8605, 0.6169, 0.9524], ["O", 0.2851, 0.3613, 0.2797], ["Sr", 0.0527, 0.8632, 0.9967], ["O", 0.6398, 0.6503, 0.8357], ["O", 0.7347, 0.4556, 0.703], ["Ga", 0.6942, 0.4651, 0.2272], ["O", 0.2217, 0.6329, 0.2682], ["Ga", 0.7056, 0.6805, 0.3956], ["Sr", 0.9125, 0.6766, 0.2216], ["O", 0.8066, 0.2422, 0.5417], ["O", 0.623, 0.7796, 0.2974], ["O", 0.2305, 0.1704, 0.5002], ["Ga", 0.537, 0.1342, 0.6182], ["Ga", 0.6226, 0.6947, 0.9788], ["Ga", 0.3572, 0.7059, 0.9212], ["Ga", 0.6809, 0.1133, 0.173], ["O", 0.2548, 0.224, 0.0368], ["Ga", 0.9547, 0.3679, 0.2087], ["O", 0.6062, 0.254, 0.6998], ["O", 0.9019, 0.2636, 0.3219], ["O", 0.3032, 0.605, 0.8213], ["O", 0.3106, 0.3831, 0.6939], ["Ga", 0.2604, 0.9448, 0.7976], ["O", 0.3845, 0.8506, 0.8482], ["Ga", 0.3235, 0.3147, 0.146], ["Ga", 0.26, 0.7598, 0.1686], ["Ga", 0.9228, 0.8561, 0.4719], ["O", 0.1515, 0.8653, 0.1791], ["O", 0.4715, 0.0277, 0.9849], ["O", 0.6714, 0.2266, 0.064], ["O", 0.7249, 0.1316, 0.3254], ["O", 0.5748, 0.4419, 0.1258], ["Ga", 0.8817, 0.0892, 0.3048], ["Ga", 0.8823, 0.4963, 0.7399], ["O", 0.9695, 0.539, 0.6214], ["Ga", 0.0982, 0.4728, 0.5879], ["O", 0.0395, 0.4867, 0.2681], ["O", 0.8595, 0.458, 0.9273], ["O", 0.8597, 0.9327, 0.6896], ["O", 0.1095, 0.3162, 0.6292], ["O", 0.0854, 0.2466, 0.8699], ["O", 0.1165, 0.8882, 0.804], ["Ga", 0.147, 0.1376, 0.9705], ["O", 0.6534, 0.0554, 0.5617], ["O", 0.2144, 0.9343, 0.4068], ["O", 0.7645, 0.5788, 0.3026], ["Ga", 0.2679, 0.3011, 0.5678], ["Ga", 0.4678, 0.3242, 0.7288], ["O", 0.4489, 0.2358, 0.1066], ["O", 0.0313, 0.0743, 0.3014], ["Ga", 0.5299, 0.9419, 0.8691], ["O", 0.8813, 0.0193, 0.4631], ["O", 0.7903, 0.7809, 0.4783], ["O", 0.2419, 0.7231, 0.0186], ["O", 0.7524, 0.6517, 0.0501], ["Sr", 0.2217, 0.7305, 0.4674], ["Ga", 0.0995, 0.9355, 0.3003], ["Ga", 0.2863, 0.0277, 0.4995], ["O", 0.6638, 0.9167, 0.8079], ["Ga", 0.3825, 0.1543, 0.972], ["Ga", 0.6281, 0.5017, 0.8004], ["Ga", 0.7716, 0.3459, 0.0066], ["Ga", 0.9902, 0.3593, 0.9391], ["O", 0.9787, 0.6749, 0.0324], ["O", 0.3849, 0.5911, 0.5448], ["O", 0.442, 0.2761, 0.884], ["Sr", 0.1301, 0.5454, 0.0709], ["Ga", 0.8023, 0.0741, 0.5891], ["O", 0.2592, 0.07, 0.8891], ["O", 0.1895, 0.5896, 0.628], ["Ga", 0.5475, 0.3189, 0.0196], ["O", 0.2848, 0.9336, 0.6432], ["O", 0.4647, 0.5795, 0.2677], ["O", 0.0425, 0.3507, 0.0903], ["O", 0.4314, 0.2641, 0.5795], ["O", 0.0325, 0.8332, 0.5839], ["Ga", 0.4509, 0.5357, 0.1233], ["Sr", 0.2523, 0.3934, 0.8801], ["O", 0.44, 0.0266, 0.5149], ["O", 0.8776, 0.9747, 0.9383], ["O", 0.6557, 0.3718, 0.3509], ["Ga", 0.5061, 0.9198, 0.1044], ["O", 0.4771, 0.6426, 0.0079], ["O", 0.4931, 0.4808, 0.7313], ["Ga", 0.7583, 0.29, 0.6907], ["Sr", 0.0796, 0.6696, 0.7626], ["Sr", 0.5939, 0.9571, 0.3998], ["O", 0.1913, 0.4275, 0.4684], ["O", 0.053, 0.061, 0.0534], ["O", 0.0291, 0.0975, 0.6606], ["O", 0.0748, 0.483, 0.8814], ["O", 0.6122, 0.6132, 0.4959]]}, "run_times": ["r²SCAN and HSE06 on the channel's crystal in our DFT code (4 atoms): 11 s on 16 vCPUs (Intel Xeon).", "melt, quench and vibrations of the glass with PET-MAD, 6 runs (120 atoms): 3,420 to 3,560 s each on 4 vCPUs (AMD EPYC).", "r²SCAN relaxation of the glass in our DFT code, 6 runs (120 atoms): 211 to 1,237 s each on 16 vCPUs (AMD EPYC).", "levels of the glass in our DFT code, once with HSE06 and twice with dielectric-dependent PBE0, 6 runs (120 atoms): 498 to 1,607 s each on 16 vCPUs (AMD EPYC, Intel Xeon).", "melt and quench of the insulator on the channel with PET-MAD, 10 runs (297 atoms): 1,267 to 2,185 s each on 16 vCPUs (AMD EPYC).", "r²SCAN relaxation of the stack in our DFT code, 10 runs (387 atoms): 347 to 1,345 s each on 16 vCPUs (AMD EPYC, Intel Xeon)."]}